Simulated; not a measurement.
{"formula": "K2(OH)Br", "space_group": "P2_1/m", "property": "point defect", "of": {"defect": "N on O's site"}, "method": {"name": "r²SCAN supercell at one k-point, searched from several starting structures in PBEsol, corrected for its size, and set against HSE06's band edges", "program": "VASP 6.6.1, with our DFT code for the band edges and the permittivity, and pydefect 0.10.1 for the correction", "known_error": "Twenty-four acceptors' levels were 0.26 eV from measured ones on average, and mostly too deep; formation energies were 0.5 eV off for Schottky and Frenkel pairs, nearly all in halides, and a like calculation of neutral oxygen vacancies was 0.8 eV off."}, "notes": ["Charges from +3 to −1 were calculated, in a supercell of 50 atoms whose images lie 10.0 Å apart. There, at one mean-value k-point, away from Γ, VASP relaxed 18 defect structures with PBEsol, and then, with r²SCAN, the best at each charge that the defect held. A relaxation stops, often at its first step in the second functional, once it is predicted to gain under 4 meV more in the first or 8 meV in the second, and that gain is counted. One that runs out of steps may have up to 50 meV left. The size correction (after Kumagai and Oba) uses a static permittivity of 5.4 to 6.2 by axis.", "Only the nearest neighbours are listed, so longer bonds may be left out.", "The remaining notes are on the crystal's structure and ground state.", "The gap in r²SCAN is typically 20 to 30% too narrow, by our tests."], "caution": "Some of these results are doubtful; see the notes after them.", "structure": {"cell": {"a": 6.71, "b": 4.248, "c": 8.47, "beta": 108.15}, "sites": [["K", "2e", 0.205, 0.25, 0.3818], ["K", "2e", 0.2098, 0.25, 0.966], ["O", "2e", 0.8135, 0.25, 0.8281], ["H", "2e", 0.6622, 0.25, 0.7887], ["Br", "2e", 0.6784, 0.25, 0.3]], "relaxed_in": "r²SCAN", "starting_structure": "a calculated one from the Materials Project"}, "values": {"stable_charges": null, "transition_levels": null, "formation_energy_with_fermi_level_at_valence_band_top_eV": null, "formation_energy_with_fermi_level_in_mid_gap_eV": null}, "ground_state": {"method": "r²SCAN", "program": "our DFT code", "energy_above_hull_meV_per_atom": 3, "magnetic_order": "none"}, "notes_on_the_results": {"notes": ["The band edges are HSE06's, by our DFT code, 5.2 eV apart. Aligned by the mean electrostatic potential, HSE06's valence-band top lies 0.74 eV below r²SCAN's, and its conduction-band bottom 0.17 eV above r²SCAN's, whose gap is 4.26 eV with the supercell's settings. Unless it is said below, a deep level stays put while those edges move, so its depth changes by that edge's shift.", "The defect's levels aren't settled, since at a charge of +3 a run didn't finish or didn't settle.", "The study goes on without counting those runs of the defect, so none of the numbers below is settled. As the Fermi level rises through the gap, the defect's charge goes from +2 to +1, then 0, then −1. (+2/+1) lies 1.21 eV above the valence-band top and 3.96 eV below the conduction-band bottom. (+1/0) lies 1.57 eV above the valence-band top and 3.61 eV below the conduction-band bottom. (0/−1) lies 4.16 eV above the valence-band top and 1.01 eV below the conduction-band bottom. A missing state could only deepen the acceptor level.", "At a charge of −1, it has 1 H at 1.04 Å, where O had 1 H at 0.96 Å. At a charge of 0, with one unpaired electron and 91% of the atoms' spin on one N, it has 1 H at 1.04 Å, where O had 1 H at 0.96 Å. At a charge of +1, it has 1 H at 1.03 Å, where O had 1 H at 0.96 Å, and lies 0.3 Å off the site, and one H atom has moved 2.5 Å towards the defect's site. At a charge of +2, with one unpaired electron and 71% of the atoms' spin on one N, it has 1 H at 1.03 Å, where O had 1 H at 0.96 Å, and lies 0.3 Å off the site, and one H atom has moved 3.3 Å towards the defect's site.", "Formation energy, not settled: 2.32 eV with the Fermi level in mid-gap (−0.45 eV at the valence-band top and 1.31 eV at the conduction-band bottom), under the conditions of growth that favour the defect most, with chemical potentials, counted from the elements at 0 K, of −1.03 eV for N and −3.61 eV for O, in equilibrium with H₂ gas at 1000 K and 1 bar, elemental K, N₂ gas at 1000 K and 1 bar and solid KOH from the Materials Project. Where the energy is below zero, the defect would form until it had moved the Fermi level. These energies put the crystal 3 meV per atom above its competing phases of other formulas, which is within the functional's error, so it is taken as level with them, which narrows the chemical potentials' range or fixes them.", "At a charge of −1 the defect can capture a hole from the valence-band top, which frees 4.16 eV. Its luminescence isn't settled, since its levels aren't, so these numbers are only for information. The atoms then move, by 3.5 amu^½ Å in mass-weighted distance, and give 0.85 eV to phonons, so the emission peaks at 3.31 eV. Of that relaxation, 0.46 eV is the correction for the cell's size, mostly for the ions' polarisation beyond it. The motion and its forces are only those within the cell. By the forces that set off that motion, the phonons' mean energy is 29 meV, and so the Huang–Rhys factor is 30. That makes the band 0.37 eV wide at half its height in the cold, and 0.52 eV at 300 K. The two states' parabolas cross 3.2 eV up, which is the classical barrier to capture without light. Any error in HSE06's gap passes into these energies.", "At a charge of +3 at least one starting structure didn't settle, or rearranged the whole cell, and is left out."]}, "run_times": {"this_property": ["Our DFT code, r²SCAN single point (10 atoms, 36 k-points): 10 s on 4 vCPUs (Intel Xeon).", "Our DFT code, HSE06 single point with band energies (10 atoms, 30 k-points, bands at 3 k-points): 43 s on 16 vCPUs (Intel Xeon).", "Our DFT code, r²SCAN single point with band energies (10 atoms, 96 k-points, bands at 4 k-points): 13 s on 4 vCPUs (Intel Xeon).", "Our DFT code, r²SCAN DFPT Γ-point phonons, permittivity and Born charges with their ground state (10 atoms, 36 k-points, further k-points of its own for the field's response): 19 s on 16 vCPUs (AMD EPYC).", "pydefect, finite-size charge corrections, 18 runs: 1 to 4 s each on 4 vCPUs, summing to 42 s.", "Its runs, timed or not, include those on the perfect crystal, and any on an element, but not those behind its hull of competing phases."]}}